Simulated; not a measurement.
{"formula": "Sr3CaO4", "space_group": "Cmmm", "property": "lattice thermal conductivity", "of": {"temperature_K": 600}, "method": {"name": "the phonons' Boltzmann equation with three-phonon, four-phonon and isotope scattering, and wave-like tunnelling between branches, on forces from r²SCAN", "program": "The DFT code, phono3py 4.13 and FourPhonon 1.3, with our own scripts for the force constants", "known_error": "In our tests near 300 K, some in PBEsol, crystals that were too anharmonic for this method or had imaginary modes came out at 0.3 to 4 times the measured value."}, "notes": ["Sr and Ca are ordered here on sites with like surroundings, over which a real sample may mix them at random. The conductivity is the ordered model's. Scattering by disorder is left out, so the disordered alloy's may be several times lower, above all where it mixes unlike masses.", "An element's sites are numbered in the order in which the structure lists them.", "Wavevectors q are in the reciprocal axes of the conventional cell.", "The remaining notes are on the crystal's structure and ground state.", "The gap in r²SCAN is typically 20 to 30% too narrow, by our tests."], "caution": "Some of these results are doubtful; see the notes after them.", "values": {"conductivity_W_per_m_K": null}, "structure": {"cell": {"a": 7.181, "b": 10.146, "c": 3.587}, "sites": [["Sr", "2a", 0, 0, 0], ["Sr", "4f", 0.25, 0.25, 0.5], ["Ca", "2b", 0.5, 0, 0], ["O", "4h", 0.2589, 0, 0.5], ["O", "4i", 0, 0.2551, 0]], "relaxed_in": "r²SCAN", "starting_structure": "a calculated one from the Alexandria database"}, "ground_state": {"method": "r²SCAN", "program": "dft", "energy_above_hull_meV_per_atom": 27, "magnetic_order": "none"}, "notes_on_the_results": {"notes": ["The conductivity isn't settled, since at 600 K the calculated widths of its phonons are on average 8.1% of their frequencies, and we trust this perturbation theory only up to 8%. Without four-phonon scattering, whose calculated rates are unsure once they are so high, the mean width would be 5.1%. The fitted force constants give no imaginary phonon.", "The solution itself came to 3.28 W/(m K), as a mean over directions. That and the figures below may be far off, and count as no values. In our tests, crystals that were too anharmonic mostly came out at 0.4 to 0.9 times their measured conductivities, but CuI at 4 times. The force constants were fitted to the forces in 140 randomly displaced supercells, with Born charges found by perturbation theory with r²SCAN.", "By direction, the solution came to 3.30 W/(m K) along a, 3.05 along b and 3.48 along c.", "The heat capacity is 2.46 MJ/(m³ K). In displacements as large as classical thermal motion's, the cubic forces are 21% of the harmonic ones. The strongest bonds set that figure, which says little of a loosely held atom. Over all the modes, most of which carry little heat, the phonons' widths are on average 8.1% of their frequencies, and would be 5.1% without four-phonon scattering. Four-phonon collisions make 18% of the scattering of those that carry the heat.", "Half of the heat is carried by phonons below 61 cm⁻¹, and nine tenths below 163, in a spectrum that reaches 495. Half is carried by free paths of over 21 nm, in modes that hold 0.53% of the heat capacity. Half is carried by phonons that are faster than 3.4 km/s, and half by those that live longer than 5.6 ps. These medians follow whichever modes still carry the heat, so more scattering can raise them.", "By frequency, in steps of 50 cm⁻¹ from zero, the shares of the heat are 40, 33, 14, 5, 1 and 1%, with 4% above 300. By branch, counted from the lowest at each wavevector, the first 6 carry 32, 29, 18, 2, 2 and 3%, and the other 18 together 14%.", "These are the 8 modes with the largest shares of the heat on this mesh of 1,530 wavevectors, each with its number of equivalent wavevectors, its frequency, speed and lifetime, and their joint share: branch 2 at q = (0, 1/5, 0), ×2, 24 cm⁻¹, 3.5 km/s, 100 ps, 3.9%; branch 2 at q = (1/9, 0, 1/17), ×4, 27 cm⁻¹, 3.5 km/s, 75 ps, 3.9%; branch 1 at q = (0, 0, 1/17), ×2, 19 cm⁻¹, 3.5 km/s, 120 ps, 3.6%; branch 1 at q = (1/9, 0, 1/17), ×4, 26 cm⁻¹, 3.4 km/s, 64 ps, 3.2%; branch 1 at q = (1/9, 0, 0), ×2, 18 cm⁻¹, 3.6 km/s, 100 ps, 3.0%; branch 1 at q = (0, 1/5, 0), ×2, 23 cm⁻¹, 3.4 km/s, 77 ps, 2.9%; branch 1 at q = (1/9, 1/5, 1/17), ×8, 36 cm⁻¹, 3.5 km/s, 27 ps, 2.7%; branch 3 at q = (1/9, 0, 0), ×2, 32 cm⁻¹, 6.1 km/s, 25 ps, 2.2%. The modes nearest Γ also stand for the longer waves that the mesh misses, so their shares, and those of the lowest frequencies, depend on the mesh. The four-phonon rates are sampled at random, so the lifetime and share of a mode that is scattered mostly that way can be far off.", "It would be 21% higher without four-phonon scattering, the same with one isotope of each element, and the same by relaxation times, which treat every collision as resisting the flow. Tunnelling between modes gives 13% of it, or 0.42 W/(m K), which is left out of the shares of the heat above. Our own correction for the longest sound waves, which phono3py's mesh samples poorly, gives 12% of the conductivity. In grains of 100 nm, whose walls scatter every phonon, it is 2.37 W/(m K), or 72% as much. Of the heat in those grains, tunnelling aside, half is carried below 83 cm⁻¹ and nine tenths below 215, and the lowest three branches carry 70%. With the bulk crystal's tunnelling, the conductivity within such a grain is 2.36 W/(m K) along a, 2.22 along b and 2.54 along c. Tunnelling isn't calculated again for the mean values without four-phonon scattering, with one isotope of each element and in grains, but is held at 0.42 W/(m K).", "By the fitted force constants, the lowest optical mode at Γ is 109 cm⁻¹, moving the atoms mostly along c, with 78% of its kinetic energy on Sr (64% on Sr1 and 13% on Sr2) and 19% on Ca; and the lowest mode of the waves that double the cell, at q = (1/2, 1/2, 0), is 82 cm⁻¹, moving the atoms mostly along c, with 93% of its kinetic energy on Sr (59% on Sr1 and 34% on Sr2).", "At 600 K its phonons are strongly damped. Heat then also shifts their frequencies, which is left out, and can change the value by a third or more.", "A separate calculation of its harmonic spectrum, by frozen waves, found no imaginary mode at its own wavevectors.", "The remaining notes are on the crystal's structure and ground state.", "Learned potentials relaxed some other structures of this formula and put them higher, and DFT didn't calculate them, so one may still be lower."]}, "run_times": {"this_property": ["Drawing of randomly displaced supercells: 1 s on 4 vCPUs (AMD EPYC).", "r²SCAN single point, 144 runs: from 6 s (32 atoms, 4 k-points) to 25 s (40 atoms, 2×2×2 k-mesh) on 4 vCPUs (AMD EPYC), summing to 34 min.", "r²SCAN DFPT permittivity and Born charges with their ground state (8 atoms, 80 k-points, further k-points of its own for the field's response): 17 s on 4 vCPUs (AMD EPYC).", "phono3py and FourPhonon, phonon Boltzmann transport with three-phonon scattering and randomly sampled four-phonon processes, after a fit of force constants to given forces (8 atoms, 1,530 three-phonon q-points): 3.3 min on 16 vCPUs (Intel Xeon).", "Together these used 3.2 vCPU-hours."]}}